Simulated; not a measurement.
{"formula": "Fe3Si", "space_group": "Fm-3m", "property": "sound speeds, the Debye temperature, and rough estimates of the thermal conductivity", "method": {"name": "Christoffel's equation for sound, starting from the crystal as relaxed in RPBE", "program": "dft", "run_in": "RPBE", "by_quantity": ["Debye temperature, longitudinal speed of sound, transverse speed of sound: RPBE, from the elastic constants"], "in_general": "The elastic constants, from strained cells in the ground state's own method, give the speeds and the Debye temperature. Cahill's model gives the conductivity of a glass, and Slack's formula a rough one for the crystal, with no scattering calculated and the anharmonicity guessed from Poisson's ratio. In our test on 51 measured crystals, with r²SCAN's elastic constants, Slack's was typically off by a factor of 2.6, either way. The ground state's own program gives the stresses. Our own scripts fit the elastic constants to them, and apply the published formulas."}, "values": {"longitudinal_sound_speed_of_a_polycrystal_in_km/s": 6.6, "shear_sound_speed_of_a_polycrystal_in_km/s": 3.42, "Debye_mean_of_the_sound_speeds_in_km/s": 3.73, "highest_sound_speed_in_any_direction_in_km/s": 7.3, "lowest_sound_speed_in_any_direction_in_km/s": 2.36, "acoustic_impedance_of_a_polycrystal_in_MRayl": 47.6, "Debye_temperature_from_the_elastic_constants_in_K": 496, "least_lattice_thermal_conductivity_at_300_K_by_Cahill's_model_in_W/(m_K)": 1.22, "lattice_thermal_conductivity_at_300_K_by_Slack's_formula_in_W/(m_K)": null}, "structure": {"cell": {"a": 5.647}, "sites": [["Fe", "4a", 0, 0, 0], ["Fe", "8c", 0.25, 0.25, 0.25], ["Si", "4b", 0.5, 0.5, 0.5]], "relaxed_in": "RPBE", "starting_structure": "a measured one from the Crystallography Open Database"}, "notes_on_the_results": {"notes": ["Sound, from the elastic constants by the DFT code's RPBE: in a polycrystal 6.60 km/s lengthwise and 3.42 in shear, from a bulk modulus of 202 GPa, a shear modulus of 84.2 GPa and a density of 7.21 g/cm³. Its acoustic impedance is 47.6 MRayl.", "The three waves' speeds in km/s are 5.95, 4.36 and 4.36 along a. Over all directions they range from 2.36 to 7.30.", "Debye temperature: 496 K, from a mean speed of 3.73 km/s, which is over the single crystal's directions and weights the slowest waves most.", "Cahill's model gives 1.22 W/(m K) at 300 K for the conductivity that its lattice would have as a glass, which is roughly the least that it could have.", "In RPBE it is a metal, whose electrons carry and scatter heat, so Slack's estimate is left out."]}, "run_times": {"this_calculation": ["RPBE relaxation in a fixed cell for the elastic constants, 3 runs (4 atoms, 19×19×19 k-mesh, spin-polarised): from 4 s (1 step) to 46 s (3 steps) on 16 vCPUs (AMD EPYC), summing to 91 s."]}}